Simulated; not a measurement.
{"formula": "CaFe2O4", "space_group": "I4_1/amd", "property": "electric field gradients and quadrupole couplings", "method": {"name": "r²SCAN+U (U = 2.5 eV on Fe)", "program": "dft", "known_error": "In our tests on 74 crystals, none a known magnet or with a U, 83 quadrupole couplings lay typically 10% from the measured ones, but small ones can be far off, and in four salts with nearly degenerate d orbitals Fe's Mössbauer splittings were mostly 1.6 to 3 times too large."}, "notes": ["The gradients are for atoms at rest. Vzz is the tensor's principal value of largest size. A coupling is the size of eQVzz/h, for the isotope's tabulated quadrupole moment Q (Stone, IAEA, INDC(NDS)-0833, 2021).", "The gradients are those of the magnetic state, whose order, uneven filling of the orbitals or slight distortion can give a site a gradient or an asymmetry that the structure's symmetry forbids. Where it makes a site's atoms differ, the largest is given. An NQR line leaves out the hyperfine field of that order, which would split it.", "The remaining notes are on the crystal's structure and ground state.", "In our tests on oxides, the gap in r²SCAN with a U missed measured ones by 0.5 eV on average, and was about as often too wide as too narrow.", "r²SCAN+U can choose the wrong magnetic order, or give one to a crystal that really has none."], "caution": "The crystal's structure or ground state is in some doubt; see the notes after the results.", "structure": {"origin_choice": 2, "cell": {"a": 6.252, "c": 8.735}, "sites": [["Ca", "4a", 0, 0.75, 0.125], ["Fe", "8d", 0, 0, 0.5], ["O", "16h", 0, 0.0373, 0.2667]], "relaxed_in": "r²SCAN+U (U = 2.5 eV on Fe)", "starting_structure": "a calculated one from the Materials Project"}, "values": {"sites": {"Ca": {"Vzz_1e21_V_per_m2": 0.44, "asymmetry": 0.09, "isotope": "43Ca", "quadrupole_coupling_size_MHz": 0.437, "highest_NQR_line_MHz": 0.093}, "Fe": {"Vzz_1e21_V_per_m2": -4.66, "asymmetry": 0.12}, "O": {"Vzz_1e21_V_per_m2": -4.31, "asymmetry": 0.11, "Vzz_axis": "towards a neighbouring Ca", "isotope": "17O", "quadrupole_coupling_size_MHz": 2.67, "highest_NQR_line_MHz": 0.799}}}, "ground_state": {"method": "r²SCAN+U", "program": "dft", "energy_above_hull_meV_per_atom": 84, "magnetic_order": "antiferromagnetic"}, "notes_on_the_results": {"notes": ["Among the atoms of O, Vzz lies along 8 different directions.", "By Löwdin's projections, O's p orbital along the axis of Vzz holds 1.76 electrons, and the two across it 1.71 each on average. These counts move charge from anions to cations, so they compare only between sites with like neighbours, and to about 0.03 electron. In our tests an imbalance of under 0.2 electron followed the gradient poorly.", "The remaining notes are on the crystal's structure and ground state.", "The crystal's relaxation began in space group P-1 with 14 atoms in the primitive cell, and ended within 0.03 Å of the higher symmetry of space group I4_1/amd.", "The crystal lies 84 meV per atom above another structure of this formula, one from the Materials Project in space group Pnma."]}, "run_times": {"this_property": ["r²SCAN+U single point with electric field gradients (28 atoms, 108 k-points, spin-polarised): 45 s on 16 vCPUs (Intel Xeon).", "r²SCAN+U single point (28 atoms, 108 k-points, spin-polarised): 43 s on 16 vCPUs (Intel Xeon).", "Together these used 23 vCPU-minutes."]}}